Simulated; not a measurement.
{"material": "amorphous La₂Sr₂O₅ on monolayer MoS₂", "family": "amorphous insulators on monolayer channels", "design": {"channel": "MoS2", "host": "La", "guest": "Sr", "share": 0.5, "nitrogen": 0}, "what": "one cell of amorphous La₂Sr₂O₅", "formula": "La22Sr22O55", "method": "Quenched from the melt with the learned potential PET-MAD, which also gave the vibrations, and relaxed with its cell in r²SCAN (our DFT code). The gap with vibrations is from one snapshot, so its difference from the gap at rest is noisy. A gap is at Γ. It passes over one filled level for every 20 anions, and up to as many empty ones that are spread over fewer than ten atoms. The optical permittivity is from r²SCAN in VASP.", "check_against_measurements": {"summary": "This method failed its check, against 20 barriers for holes by photoemission on MoS₂ and WS₂ of one or more layers. A change of insulator was 1.31 eV off (root mean square), where 0.5 was allowed and predicting no change gives 1.28. The values were 1.0 eV off, and the worst, one each of TiO₂ and ZnO, 2.5 eV. Three changes of channel on silica were 0.95 eV off, against 0.57. Six conduction edges by internal photoemission were from 0.4 eV too low to 1.4 eV too high. These figures are from before hydrogen was tethered to the anions in the melt. The channel's gap, which the barrier for electrons subtracts, is unchecked, as are the density, the permittivity and the bonds.", "properties": {}}, "caveats": ["By our own rule, a cell is partly crystallised if its cations' strongest Bragg peak is over half a perfect crystal's. Glassy ones have 0.15 to 0.4 of it, and some lie between.", "The hybrid's gaps of these glasses can miss those of real films by about 2 eV either way. Silica's is 9.9 eV against a measured 8.9 (Afanas'ev and Stesmans, 2000)."], "quench_ps": 13.8, "partly_crystallised": false, "density_g_cm3": 5.019, "optical_permittivity_zz": 3.625, "gap_ev": {"r2scan": 2.925, "hse06": 3.861, "dielectric_dependent_pbe0": 4.802, "dielectric_dependent_pbe0_with_vibrations": 4.567}, "cations": {"La": {"anions_around": 5.591, "median_bond_angstrom": 2.415}, "Sr": {"anions_around": 5.455, "median_bond_angstrom": 2.505}}, "largest_force_left_ev_angstrom": 0.03, "structure_from_learned_potential": {"lattice_angstrom": [[12.497, 0.0, 0.0], [0.0, 12.497, 0.0], [0.0, 0.0, 12.497]], "sites_fractional": [["La", 0.7359, 0.1767, 0.9079], ["O", 0.6813, 0.2267, 0.7417], ["O", 0.1973, 0.1088, 0.3557], ["Sr", 0.165, 0.5496, 0.1019], ["La", 0.5008, 0.2265, 0.6819], ["Sr", 0.0134, 0.8476, 0.5214], ["Sr", 0.3107, 0.6527, 0.9134], ["La", 0.4892, 0.9144, 0.8779], ["O", 0.7728, 0.7608, 0.1551], ["O", 0.4073, 0.0701, 0.6882], ["O", 0.6046, 0.0512, 0.9558], ["La", 0.6229, 0.3771, 0.171], ["O", 0.8661, 0.0705, 0.8087], ["Sr", 0.0555, 0.3227, 0.9638], ["O", 0.4177, 0.5894, 0.0611], ["Sr", 0.3032, 0.0137, 0.5111], ["La", 0.0158, 0.5836, 0.7922], ["O", 0.2379, 0.5711, 0.2972], ["La", 0.7828, 0.3896, 0.7173], ["Sr", 0.7861, 0.5902, 0.256], ["O", 0.4454, 0.9244, 0.4072], ["O", 0.1646, 0.4906, 0.899], ["Sr", 0.0568, 0.1907, 0.4509], ["O", 0.3612, 0.0367, 0.9551], ["Sr", 0.5153, 0.5469, 0.6507], ["La", 0.5668, 0.7018, 0.0957], ["Sr", 0.2793, 0.7511, 0.3689], ["O", 0.3223, 0.8344, 0.841], ["Sr", 0.8729, 0.872, 0.7663], ["La", 0.0035, 0.4086, 0.2633], ["La", 0.2838, 0.2605, 0.2436], ["O", 0.644, 0.4805, 0.7987], ["Sr", 0.5588, 0.1021, 0.3563], ["O", 0.1297, 0.0082, 0.0728], ["La", 0.4423, 0.9264, 0.2226], ["La", 0.1005, 0.9821, 0.2537], ["O", 0.8863, 0.2169, 0.0179], ["La", 0.0006, 0.1272, 0.7026], ["O", 0.0213, 0.7613, 0.7089], ["O", 0.1491, 0.7242, 0.01], ["La", 0.4632, 0.1786, 0.0304], ["O", 0.3731, 0.3736, 0.3531], ["O", 0.9858, 0.8659, 0.3364], ["O", 0.9112, 0.9925, 0.5976], ["O", 0.7398, 0.7357, 0.3995], ["Sr", 0.7583, 0.1165, 0.6044], ["La", 0.2713, 0.1058, 0.8128], ["O", 0.6591, 0.5497, 0.0325], ["O", 0.162, 0.4944, 0.6427], ["O", 0.9343, 0.2416, 0.3284], ["Sr", 0.9522, 0.7367, 0.0514], ["Sr", 0.8175, 0.183, 0.196], ["Sr", 0.7265, 0.9211, 0.0477], ["O", 0.1606, 0.0383, 0.6677], ["O", 0.4688, 0.7306, 0.2588], ["Sr", 0.0061, 0.4359, 0.5508], ["La", 0.777, 0.6144, 0.5349], ["O", 0.0987, 0.1719, 0.8566], ["O", 0.5947, 0.1886, 0.5247], ["O", 0.653, 0.256, 0.3026], ["O", 0.4441, 0.8442, 0.0473], ["O", 0.1252, 0.3633, 0.4153], ["O", 0.6447, 0.9683, 0.2382], ["O", 0.4125, 0.6053, 0.4757], ["O", 0.253, 0.8785, 0.2207], ["O", 0.1416, 0.3465, 0.1477], ["La", 0.8039, 0.879, 0.2938], ["O", 0.919, 0.4046, 0.845], ["La", 0.2723, 0.475, 0.4761], ["La", 0.2745, 0.4107, 0.7669], ["O", 0.8885, 0.543, 0.6623], ["La", 0.4119, 0.5392, 0.246], ["O", 0.8772, 0.6407, 0.8994], ["La", 0.9744, 0.049, 0.9898], ["O", 0.8909, 0.5055, 0.4076], ["O", 0.6261, 0.7921, 0.9293], ["O", 0.9011, 0.2619, 0.5894], ["Sr", 0.5437, 0.7516, 0.434], ["O", 0.8927, 0.8913, 0.9498], ["O", 0.6618, 0.6933, 0.6624], ["Sr", 0.7885, 0.3366, 0.416], ["O", 0.9732, 0.5502, 0.1333], ["O", 0.4185, 0.12, 0.2054], ["O", 0.6843, 0.4531, 0.5546], ["O", 0.383, 0.262, 0.8476], ["Sr", 0.5399, 0.3732, 0.4458], ["O", 0.5969, 0.5118, 0.2959], ["O", 0.8948, 0.0069, 0.1618], ["La", 0.2493, 0.878, 0.0286], ["O", 0.2028, 0.8503, 0.5105], ["O", 0.426, 0.3459, 0.1225], ["La", 0.7039, 0.6478, 0.8436], ["O", 0.3987, 0.5317, 0.8015], ["O", 0.8097, 0.3948, 0.1973], ["Sr", 0.5076, 0.4447, 0.9424], ["O", 0.4056, 0.3769, 0.6068], ["Sr", 0.8376, 0.4665, 0.0135], ["Sr", 0.1955, 0.8416, 0.699], ["O", 0.6226, 0.2862, 0.0035]]}, "structure_after_r2scan": {"lattice_angstrom": [[12.225, -0.403, -0.5], [-0.403, 12.51, 0.444], [-0.5, 0.444, 12.734]], "sites_fractional": [["La", 0.7461, 0.1646, 0.9212], ["O", 0.6989, 0.2079, 0.7396], ["O", 0.2388, 0.1302, 0.3817], ["Sr", 0.1985, 0.5503, 0.1539], ["La", 0.4995, 0.2118, 0.6981], ["Sr", 0.9635, 0.8686, 0.5193], ["Sr", 0.304, 0.6304, 0.917], ["La", 0.4629, 0.908, 0.8768], ["O", 0.7821, 0.7626, 0.1299], ["O", 0.38, 0.0467, 0.7144], ["O", 0.6057, 0.0369, 0.9391], ["La", 0.5775, 0.3834, 0.1824], ["O", 0.8868, 0.0582, 0.8659], ["Sr", 0.0629, 0.3635, 0.9464], ["O", 0.4069, 0.5857, 0.1115], ["Sr", 0.3466, 0.03, 0.52], ["La", 0.9997, 0.6073, 0.78], ["O", 0.2563, 0.5703, 0.3365], ["La", 0.7816, 0.3932, 0.7096], ["Sr", 0.7976, 0.5749, 0.2248], ["O", 0.4334, 0.9077, 0.4145], ["O", 0.1561, 0.5115, 0.8411], ["Sr", 0.0202, 0.1482, 0.4351], ["O", 0.3344, 0.023, 0.958], ["Sr", 0.5069, 0.5356, 0.6371], ["La", 0.5684, 0.6934, 0.082], ["Sr", 0.2879, 0.743, 0.4205], ["O", 0.2957, 0.8146, 0.8531], ["Sr", 0.97, 0.8922, 0.815], ["La", 0.9825, 0.3549, 0.2179], ["La", 0.2837, 0.2393, 0.2074], ["O", 0.6531, 0.4735, 0.8056], ["Sr", 0.528, 0.0921, 0.3572], ["O", 0.1485, 0.0954, 0.1575], ["La", 0.4542, 0.8986, 0.2218], ["La", 0.1647, 0.9733, 0.3063], ["O", 0.9077, 0.2489, 0.0358], ["La", 0.9746, 0.1516, 0.7206], ["O", 0.0326, 0.7751, 0.6924], ["O", 0.1567, 0.6905, 0.0202], ["La", 0.4715, 0.15, 0.0277], ["O", 0.3903, 0.3766, 0.316], ["O", 0.98, 0.9576, 0.3387], ["O", 0.9083, 0.0377, 0.588], ["O", 0.7911, 0.784, 0.4307], ["Sr", 0.7405, 0.1311, 0.5748], ["La", 0.2552, 0.1189, 0.8209], ["O", 0.6405, 0.529, 0.0526], ["O", 0.1891, 0.479, 0.5859], ["O", 0.8895, 0.2129, 0.3185], ["Sr", 0.9657, 0.711, 0.0499], ["Sr", 0.7487, 0.1677, 0.1947], ["Sr", 0.7586, 0.8928, 0.9779], ["O", 0.1092, 0.0227, 0.7406], ["O", 0.5539, 0.746, 0.2628], ["Sr", 0.0017, 0.447, 0.5283], ["La", 0.7586, 0.6025, 0.4982], ["O", 0.1238, 0.2558, 0.8031], ["O", 0.5385, 0.1485, 0.5375], ["O", 0.6242, 0.2526, 0.3186], ["O", 0.4427, 0.8364, 0.0508], ["O", 0.0819, 0.3437, 0.3941], ["O", 0.6524, 0.9878, 0.2863], ["O", 0.4564, 0.6427, 0.4727], ["O", 0.2626, 0.8424, 0.2273], ["O", 0.1499, 0.3578, 0.1341], ["La", 0.7988, 0.8892, 0.267], ["O", 0.9055, 0.446, 0.8521], ["La", 0.2548, 0.4103, 0.44], ["La", 0.2616, 0.411, 0.741], ["O", 0.887, 0.5476, 0.6363], ["La", 0.452, 0.5788, 0.3048], ["O", 0.8717, 0.7205, 0.873], ["La", 0.9904, 0.0733, 0.0545], ["O", 0.8753, 0.5247, 0.3981], ["O", 0.6028, 0.7763, 0.9038], ["O", 0.886, 0.2798, 0.5883], ["Sr", 0.5872, 0.7974, 0.4649], ["O", 0.0365, 0.9022, 0.0025], ["O", 0.6558, 0.6874, 0.6371], ["Sr", 0.7849, 0.3473, 0.3911], ["O", 0.9605, 0.5268, 0.1267], ["O", 0.418, 0.0891, 0.1924], ["O", 0.6643, 0.4366, 0.5628], ["O", 0.4044, 0.2542, 0.8419], ["Sr", 0.5305, 0.3398, 0.453], ["O", 0.6253, 0.5003, 0.323], ["O", 0.8208, 0.0181, 0.1055], ["La", 0.2277, 0.8608, 0.0322], ["O", 0.1913, 0.8883, 0.4941], ["O", 0.4173, 0.3056, 0.0841], ["La", 0.6952, 0.6581, 0.8108], ["O", 0.4018, 0.5273, 0.7985], ["O", 0.7811, 0.3818, 0.1981], ["Sr", 0.5092, 0.4175, 0.9241], ["O", 0.4015, 0.351, 0.5991], ["Sr", 0.7967, 0.4282, 0.0087], ["Sr", 0.2033, 0.8686, 0.688], ["O", 0.6422, 0.2662, 0.0244]]}, "run_times": ["r²SCAN and HSE06 on the channel in our DFT code, 2 runs (3 to 12 atoms): 8 to 30 s each on 16 vCPUs (AMD EPYC, Intel Xeon).", "melt, quench and vibrations of the glass with PET-MAD, 6 runs (99 atoms): 923 to 1,396 s each on 4 vCPUs (AMD EPYC, Intel Xeon).", "r²SCAN relaxation of the glass in our DFT code, 6 runs (99 atoms): 155 to 805 s each on 16 vCPUs (AMD EPYC, Intel Xeon).", "levels of the glass in our DFT code, once with HSE06 and twice with dielectric-dependent PBE0, 6 runs (99 atoms): 366 to 593 s each on 16 vCPUs (AMD EPYC).", "melt and quench of the film with PET-MAD, 16 runs (120 atoms): 720 to 1,402 s each on 4 vCPUs (AMD EPYC, Intel Xeon).", "relaxation of the sheet on the film with PET-MAD and D3, 16 runs (156 atoms): 242 to 757 s each on 4 vCPUs (AMD EPYC, Intel Xeon).", "r²SCAN+rVV10 relaxation of the stack in our DFT code, 16 runs (156 atoms): 91 to 302 s each on 16 vCPUs (AMD EPYC)."]}